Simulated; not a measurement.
{"formula": "Rb3VO2S2", "space_group": "Fmm2", "property": "relaxed structure and formation energy", "method": {"name": "r²SCAN+rVV10", "program": "dft"}, "notes": ["A learned potential took the relaxation's first steps, and DFT finished it. No distortion of lower symmetry was looked for, except any that an order of spins or orbitals brings, so the crystal may be unstable against one.", "The hull is built from a list of measured and predicted phases of these elements, in the same method. Most of those were relaxed by a learned potential and then loosely by DFT, which in a few left the potential's cell as it was.", "In our tests the cohesive energies of 22 transition metals missed by 0.4 eV per atom on average, and a compound carries its elements' errors in proportion.", "A label such as Rb1 counts that element's sites, in the structure's order.", "The formation energy is relative to bcc Rb, bcc V, O₂ molecules and orthorhombic S₈.", "Our list of phases has no other structure of this formula, so none was compared.", "In our tests on thirteen oxides of pentavalent V, the gap in r²SCAN was from 13% narrower than the measured one to 30% wider, and more often wider."], "caution": "Some of these results are doubtful; see the notes after them.", "structure": {"cell": {"a": 10.215, "b": 10.361, "c": 7.884}, "sites": [["Rb", "4a", 0, 0, 0], ["Rb", "8b", 0.25, 0.25, 0.1566], ["V", "4a", 0, 0, 0.5528], ["O", "8d", 0.1322, 0, 0.6765], ["S", "8c", 0, 0.1769, 0.3953]], "relaxed_in": "r²SCAN+rVV10", "before_relaxation": {"source": "a calculated one, made by putting other elements into a structure from the Materials Project or the Crystallography Open Database and relaxing it with the learned potential PET-OMat", "space_group": "Fmm2", "cell": {"a": 10.142, "b": 10.52, "c": 8.869}, "sites": [["Rb", "4a", 0, 0, 0], ["Rb", "8b", 0.25, 0.25, 0.2281], ["V", "4a", 0, 0, 0.6019], ["O", "8d", 0.1351, 0, 0.7166], ["S", "8c", 0, 0.1801, 0.468]]}}, "values": {"formation_energy_eV_per_atom": -1.894, "energy_above_hull_meV_per_atom": 35, "cohesive_energy_eV_per_atom": 4.3, "band_gap_eV": 2.49, "gap_is_direct": false, "least_direct_gap_eV": 2.55, "density_g_per_cm3": 3.21, "volume_Å3_per_atom": 26.08, "magnetic_order": "none", "dimensions_of_bonding": 3, "is_polar": true, "nearest_neighbours_Å": {"V–O": 1.67, "V–S": 2.21, "Rb–O": 2.86}, "neighbours": {"Rb1": "2 O at 2.89 Å (56° apart), 4 S (2 at 3.45 and 2 at 3.62 Å) and 1 V at 3.53 Å", "Rb2": "2 O at 2.86 Å (174° apart) and 4 S (2 at 3.26 and 2 at 3.37 Å)", "V": "2 O at 1.67 Å (108° apart) and 2 S at 2.21 Å [VO₂S₂ tetrahedron]", "O": "1 V at 1.67 Å and 3 Rb (2 at 2.86 and 1 at 2.89 Å)", "S": "1 V at 2.21 Å and 6 Rb at 3.26 to 3.62 Å"}, "shortest_distances_of_other_pairs_Å": {"Rb–Rb": 3.84}, "lowest_mixture_of_other_formulas": [{"formula": "Rb3VO3S", "space_group": "P2_1/m", "share_of_atoms": 0.667, "formation_energy_eV_per_atom": -2.191, "structure_is_by_analogy": true}, {"formula": "Rb3VS4", "space_group": "Pnma", "share_of_atoms": 0.333, "formation_energy_eV_per_atom": -1.405, "structure_is_from": "the Materials Project"}], "energy_above_that_mixture_meV_per_atom": 35}, "notes_on_the_results": {"notes": ["The crystal's relaxation moved far from the starting structure.", "No moments survive from a start with parallel spins.", "The band gap is indirect, from the zone-boundary point k = (0, 1, 0) to the zone-boundary point k = (0, 0, 1). The least direct gap lies at the zone-boundary point k = (0, 0, 1). Here k is in the reciprocal axes of the conventional cell."], "on_the_method": {"known_error": "On compounds with a large volume per atom in our tests, it missed measured formation enthalpies by 0.06 eV per atom and volumes by 1.7% on average. Its competing phases and elements may have used any of our builds. Put on one zero, their energies agreed within 0.13 meV per atom in nine of ten, but about one magnetic run in fifty ended in another state."}}, "run_times": {"relaxation_and_ground_state": ["r²SCAN+rVV10 single point, 2 runs (8 atoms): 10 s (192 k-points) and 11 s (4×4×4 k-mesh, spin-polarised) on 4 vCPUs (AMD EPYC).", "r²SCAN+rVV10 relaxation, 2 runs (8 atoms, 4×4×4 k-mesh): 8 s (2 steps) and 21 s (8 steps) on 4 vCPUs.", "r²SCAN+rVV10 single point with band energies, 2 runs (8 atoms, 4×4×4 k-mesh): 8 s (bands at 57 k-points) and 12 s (bands at 16 k-points) on 4 vCPUs.", "Together these used 4.7 vCPU-minutes."]}}